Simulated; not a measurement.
{"formula": "Sr2CdO2I2", "space_group": "P2_1/c", "property": "electric field gradients and quadrupole couplings", "method": {"name": "r²SCAN+rVV10", "program": "dft", "known_error": "In our tests on 74 crystals, 83 quadrupole couplings of various elements lay typically 10% from the measured ones, and within 25% four times in five, though small ones can be far off."}, "notes": ["The gradients are for atoms at rest. Vzz is the tensor's principal value of largest size. A coupling is the size of eQVzz/h, for the isotope's tabulated quadrupole moment Q (Stone, IAEA, INDC(NDS)-0833, 2021).", "Spin–orbit coupling is left out, which can move the gradients at and beside I. In our tests it moved some heavy elements' by next to nothing, and Bi's in Bi₂Se₃ by over half.", "The remaining notes are on the crystal's structure and ground state.", "The gap in r²SCAN+rVV10 is typically 20 to 30% too narrow, by our tests."], "caution": "Some of these results are doubtful; see the notes after them.", "structure": {"cell": {"a": 6.514, "b": 7.352, "c": 8.052, "beta": 114.65}, "sites": [["Sr", "4e", 0.387, 0.1378, 0.7913], ["Cd", "2a", 0, 0, 0], ["O", "4e", 0.3241, 0.1042, 0.0711], ["I", "4e", 0.1917, 0.6273, 0.904]], "relaxed_in": "r²SCAN+rVV10", "starting_structure": "a calculated one, made by putting other elements into a structure from the Materials Project or the Crystallography Open Database and relaxing it with the learned potential PET-OMat"}, "values": {"sites": {"Sr": {"Vzz_1e21_V_per_m2": -13.0, "asymmetry": 0.7, "isotope": "87Sr", "quadrupole_coupling_size_MHz": 96.0, "highest_NQR_line_MHz": 15.4}, "Cd": {"Vzz_1e21_V_per_m2": -30.4, "asymmetry": 0.08}, "O": {"Vzz_1e21_V_per_m2": 7.69, "asymmetry": 0.07, "isotope": "17O", "quadrupole_coupling_size_MHz": 4.76, "highest_NQR_line_MHz": 1.43}, "I": {"Vzz_1e21_V_per_m2": -9.4, "asymmetry": 0.8, "Vzz_axis": "at 81° to its shortest bond (to Cd)", "isotope": "127I", "quadrupole_coupling_size_MHz": 156, "highest_NQR_line_MHz": 42.7}}}, "ground_state": {"method": "r²SCAN+rVV10", "program": "dft", "energy_above_hull_meV_per_atom": 38, "magnetic_order": "none"}, "notes_on_the_results": {"notes": ["By Löwdin's projections, I's p orbital along the axis of Vzz holds 1.80 electrons, and the two across it 1.78 each on average. These counts move charge from anions to cations, so they compare only between sites with like neighbours, and to about 0.03 electron. In our tests an imbalance of under 0.2 electron followed the gradient poorly.", "Where the asymmetry is near 1, Vzz's sign and axis say little.", "The remaining notes are on the crystal's structure and ground state.", "The crystal lies 38 meV per atom above another structure of this formula, one built by analogy with a form of Sr₂HgO₂I₂, in space group C2/m."]}, "run_times": {"this_property": ["r²SCAN+rVV10 single point with electric field gradients (14 atoms, 120 k-points): 16 s on 16 vCPUs (Intel Xeon).", "r²SCAN+rVV10 single point (14 atoms, 120 k-points): 13 s on 16 vCPUs (Intel Xeon).", "Together these used 7.7 vCPU-minutes."]}}